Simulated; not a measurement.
{"formula": "ZrCo", "space_group": "Pm-3m", "property": "relaxed structure and ground state", "method": {"name": "PBEsol", "program": "VASP 6.6.1", "in_general": "The crystal is relaxed with density functional theory in VASP, a plane-wave PAW code, using PBEsol, a GGA functional, with spin. DFT starts from a learned potential's guess (PET-MAD or PET-OMat) where that lies near the starting structure, and from the starting structure too where the guess goes far. A few collinear magnetic orders are tried wherever a moment survives, and the relaxation keeps the starting symmetry unless such an order lowers it. All this is at 0 K, for perfectly ordered crystals, without zero-point energy, spin–orbit coupling, a Hubbard U or long-range dispersion forces. VASP gives the energies, forces and stresses, and our own optimiser moves the atoms and the cell, with the stress corrected for the finite cutoff."}, "values": {"volume_Å3_per_atom": 15.49, "density_g_per_cm3": 8.05, "formation_energy_eV_per_atom": -0.298, "band_gap_eV": 0.0, "magnetic_order": "none"}, "structure": {"cell": {"a": 3.14}, "sites": [["Zr", "1a", 0, 0, 0], ["Co", "1b", 0.5, 0.5, 0.5]], "relaxed_in": "PBEsol", "starting_structure": "a measured one from the Crystallography Open Database", "before_relaxation": {"space_group": "Pm-3m", "cell": {"a": 3.194}, "sites": [["Zr", "1a", 0, 0, 0], ["Co", "1b", 0.5, 0.5, 0.5]]}}, "measured": ["Measured at an unlisted temperature: a = 3.194 Å (Vestnik Moskovskogo Universiteta, Khimiya 23, 35, 1968; COD 1524036). The relaxed volume is 5.0% smaller."], "notes_on_the_results": {"notes": ["Relaxed ZrCo: space group Pm-3m, 2 atoms in the primitive cell, 15.49 Å³ per atom, 8.05 g/cm³", "Neighbours: Zr has 8 Co at 2.72 Å and 6 Zr at 3.14 Å. Co has 8 Zr at 2.72 Å and 6 Co at 3.14 Å.", "Formation energy: −0.298 eV per atom, from hcp Zr (space group P6_3/mmc) and ferromagnetic hcp Co (space group P6_3/mmc).", "Magnetism: no moments. Weak ones appear on a coarse mesh of k-points, but not on the finest.", "Band gap (PBEsol): none, so it is a metal. The density of states at the Fermi level, averaged over about 0.1 eV, is 1.11 per eV per atom."]}, "run_times": {"this_calculation": ["The learned potential PET-OMat, first guess at the structure, which DFT may not use (2 atoms): 5 s on 4 vCPUs (AMD EPYC).", "VASP, PBEsol single point, 8 runs (light settings): from 9 s (2 atoms, 1,372 k-points) to 63 s (4 atoms, 864 k-points, spin-polarised) on 16 vCPUs, summing to 3.4 min.", "The learned potential PET-OMat, finite-difference Hessian to precondition DFT's relaxation, 6 runs: from 4 s (2 atoms) to 6 s (4 atoms) on 4 vCPUs (AMD EPYC), summing to 29 s.", "VASP, PBEsol relaxation, 5 runs (spin-polarised): from 64 s (2 atoms, 1,458 k-points, 4 steps) to 4.6 min (4 atoms, 12×12×12 k-mesh, 7 steps) on 16 vCPUs, summing to 14 min.", "VASP, PBEsol relaxation, unconverged (2 atoms, 3,456 k-points, spin-polarised, 26 steps): 8.8 min on 16 vCPUs (AMD EPYC).", "VASP, PBEsol single point with band energies (2 atoms, 1,372 k-points, bands at 140 k-points): 14 s on 16 vCPUs (AMD EPYC).", "Together these used 7.0 vCPU-hours."]}}